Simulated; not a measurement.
{"formula": "K3Mg(CO3)(PO4)", "space_group": "Pmmn", "property": "lattice thermal conductivity", "of": {"temperature_K": 300}, "method": {"name": "harmonic phonons by finite displacements in r²SCAN", "program": "Our DFT code for the forces and phonopy 4.13 for the interpolation, with our own scripts for the force constants and sums", "known_error": "In our tests of r²SCAN, 11 of 136 crystals with a measured structure had an imaginary mode, and in 7 crystals whose lowest mode was at 20i to 73i cm⁻¹, VASP's lay within 9 cm⁻¹ of it."}, "notes": ["Wavevectors q are in the reciprocal axes of the conventional cell.", "The remaining notes are on the crystal's structure and ground state.", "The gap in r²SCAN is typically 20 to 30% too narrow, by our tests."], "structure": {"origin_choice": 2, "cell": {"a": 5.606, "b": 6.785, "c": 9.388}, "sites": [["K", "2a", 0.25, 0.25, 0.0696], ["K", "4e", 0.25, 0.5111, 0.7068], ["Mg", "2b", 0.25, 0.75, 0.35], ["C", "2b", 0.25, 0.75, 0.081], ["P", "2a", 0.25, 0.25, 0.421], ["O", "2b", 0.25, 0.75, 0.9448], ["O", "4e", 0.25, 0.0647, 0.3261], ["O", "4f", 0.0256, 0.25, 0.5161], ["O", "4f", 0.5529, 0.25, 0.8466]], "relaxed_in": "r²SCAN", "starting_structure": "a calculated one from the Alexandria database"}, "values": {"conductivity_W_per_m_K": null}, "ground_state": {"method": "r²SCAN", "program": "our DFT code", "energy_above_hull_meV_per_atom": 0, "magnetic_order": "none"}, "notes_on_the_results": {"notes": ["No conductivity was calculated, since the Boltzmann equation needs every phonon to be real.", "There are imaginary modes at 1 of the 8 wavevectors that were calculated. The lowest calculated mode is 18i cm⁻¹ at q = (0, 0, 1/2). It has 41% of its kinetic energy on K, 39% on O and 11% on P, and moves the atoms mostly along b. So the crystal would probably distort at 0 K, unless zero-point motion prevents it. Heat can make such a structure stable, which harmonic phonons can't show."]}, "run_times": {"this_property": ["Our DFT code, r²SCAN single point (26 atoms, 32 k-points): 33 s on 4 vCPUs (Intel Xeon).", "Our DFT code, r²SCAN single point, 113 runs: from 6 s (26 atoms, 32 k-points) to 47 s (52 atoms, 16 k-points) on 16 vCPUs (Intel Xeon), summing to 39 min.", "Our DFT code, r²SCAN DFPT permittivity and Born charges with their ground state (26 atoms, 36 k-points, further k-points of its own for the field's response): 22 s on 16 vCPUs (Intel Xeon).", "phonopy, phonon spectrum and thermal properties from given force constants (26 atoms): 11 s on 4 vCPUs (Intel Xeon).", "phonopy, phonon density of states from given force constants (26 atoms): 2 s on 4 vCPUs (Intel Xeon).", "Together these used 11 vCPU-hours."]}}